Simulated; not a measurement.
{"formula": "Al3BC3", "space_group": "P6_3cm", "property": "point defect", "of": {"defect": "Co on Al's site", "site": ["Al", "6c", 0.3474, 0, 0.8894]}, "method": {"name": "HSE06 supercell at one k-point, with the atoms held where r²SCAN left them after a search in PBEsol, and corrected for its size", "program": "VASP 6.6.1, with our DFT code for the band gap and the permittivities, and pydefect 0.10.1 for the correction", "known_error": "Twelve levels of V to Ni in five semiconductors, none an oxide or halide, lay 0.2 eV too near the valence band on average and up to 0.75."}, "notes": ["An electron that might trap itself beside it wasn't sought. Only the nearest neighbours are listed, so longer bonds may be left out.", "The remaining notes are on the crystal's structure and ground state.", "The gap in r²SCAN is typically 20 to 30% too narrow, by our tests."], "caution": "Some of these results are doubtful; see the notes after them.", "values": {"host_band_gap_eV": 2.58, "stable_charges": [1, 0, -1, -2], "transition_levels": [{"charges": "+1/0", "above_valence_band_eV": 0.01, "below_conduction_band_eV": 2.57}, {"charges": "0/-1", "above_valence_band_eV": 0.46, "below_conduction_band_eV": 2.11}, {"charges": "-1/-2", "above_valence_band_eV": 2.3, "below_conduction_band_eV": 0.28}]}, "structure": {"cell": {"a": 5.901, "c": 15.854}, "sites": [["Al", "2a", 0, 0, 0], ["Al", "4b", "1/3", "2/3", 0.0288], ["Al", "6c", 0.3201, 0, 0.1442], ["Al", "6c", 0.3474, 0, 0.8894], ["B", "2a", 0, 0, 0.2767], ["B", "4b", "1/3", "2/3", 0.2608], ["C", "2a", 0, 0, 0.186], ["C", "2a", 0, 0, 0.3665], ["C", "4b", "1/3", "2/3", 0.1702], ["C", "4b", "1/3", "2/3", 0.3512], ["C", "6c", 0.3331, 0, 0.0169]], "relaxed_in": "r²SCAN", "starting_structure": "a calculated one from the Alexandria database"}, "ground_state": {"method": "r²SCAN", "program": "our DFT code", "energy_above_hull_meV_per_atom": 0, "magnetic_order": "none"}, "notes_on_the_results": {"notes": ["Charges from +2 to −4 were calculated, in a supercell of 126 atoms whose images lie 10.2 Å apart. There, at one mean-value k-point, away from Γ, VASP relaxed 44 defect structures with PBEsol, and then, with r²SCAN, the best at each charge that the defect held. A relaxation stops, often at its first step in the second functional, once it is predicted to gain under 4 meV more in the first or 8 meV in the second, and that gain is counted. One that runs out of steps may have up to 50 meV left. The size correction (after Kumagai and Oba) uses a static permittivity of 8.8 to 16.7 by axis. Of three sites it is on the one that is lowest at a charge of 0, by 0.14 and 0.15 eV in PBEsol. Its other charges were started only there, and on another site its levels may differ. Of the four sites that Al has, only three were calculated.", "VASP then ran HSE06 on six of the defect's structures and on the perfect cell, with the atoms held. Those are the states that were stable in r²SCAN or might become so, with any other spin that lay lowest in PBEsol but that neither of the two could hold, and the hybrid hasn't tested any other charge. The valence-band top is the perfect cell's highest level, moved by r²SCAN's step from its k-point to the true top, and the gap of 2.6 eV is HSE06's by our DFT code.", "As the Fermi level rises through the gap, the defect's charge goes from +1 to 0, then −1, then −2. (+1/0) lies 0.01 eV above the valence-band top and 2.57 eV below the conduction-band bottom. (0/−1) lies 0.46 eV above the valence-band top and 2.11 eV below the conduction-band bottom. (−1/−2) lies 2.30 eV above the valence-band top and 0.28 eV below the conduction-band bottom.", "Counting from the valence-band top, the study from r²SCAN's energies, in the same gap, has (+1/0) at 0.44 eV; (0/−1) at 0.85 eV; (−1/−2) at 2.12 eV.", "At a charge of 0, with four unpaired electrons and 81% of the atoms' spin on one Co, it has 4 C at 2.01 to 2.12 Å, where Al had 4 C at 2.02 to 2.08 Å. At a charge of −1, with three unpaired electrons and 92% of the atoms' spin on one Co, it has 4 C at 2.08 to 2.15 Å, where Al had 4 C at 2.02 to 2.08 Å. At a charge of +1, with one unpaired electron and 70% of the atoms' spin on one Co, it has 4 C at 1.96 to 2.02 Å, where Al had 4 C at 2.02 to 2.08 Å. At a charge of −2, with two unpaired electrons and 90% of the atoms' spin on one Co, it has 4 C at 2.07 to 2.35 Å and 3 B at 2.30 to 2.35 Å, where Al had 4 C at 2.02 to 2.08 Å, and lies 0.3 Å off the site.", "Where Co has a partly filled d or f shell, its levels are less sure, since its structures and spins come from semilocal functionals, and a hybrid too can misplace such a shell. That near the conduction-band bottom, and at so high a charge, (−1/−2) may not lie in the gap at all, given the error of the correction for the cell's size.", "In r²SCAN another spin lay about as low at a charge of +1 and 0. The hybrid may not have been run with that spin, so such a charge may be more stable than it seems here.", "The level (+1/0) lies so near the valence-band top that the charge +1 may not be stable. HSE06 often makes so wide a gap too narrow, by a few tenths of an eV or, in the widest, by over 2 eV, so levels may lie further from one edge or both than is given, and one just inside the true gap may be missed."]}, "run_times": {"this_property": ["Our DFT code, r²SCAN single point (42 atoms, 32 k-points): 20 s on 4 vCPUs (Intel Xeon).", "Our DFT code, HSE06 single point with band energies (42 atoms, 32 k-points, bands at 1 k-point): 2.8 min on 16 vCPUs (Intel Xeon).", "Our DFT code, r²SCAN single point with band energies (42 atoms, 50 k-points, bands at 4 k-points): 18 s on 16 vCPUs (Intel Xeon).", "Our DFT code, r²SCAN DFPT Γ-point phonons, permittivity and Born charges with their ground state (42 atoms, 50 k-points, further k-points of its own for the field's response): 4.0 min on 16 vCPUs (Intel Xeon).", "pydefect, finite-size charge corrections, 51 runs: 2 to 7 s each on 4 vCPUs, summing to 2.4 min.", "Its runs, timed or not, include those on the perfect crystal, and the semilocal search for the defect's structures."]}}